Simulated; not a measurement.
{"formula": "C11H16NO5P", "space_group": "P2_1", "property": "relaxed structure and formation energy", "method": {"name": "r²SCAN+rVV10", "program": "dft", "known_error": "On molecular and organic crystals with hydrogen in our tests, none with a Hubbard U, it put 14 formation energies 0.1 eV per atom below their measured enthalpies, and made volumes 5% too small, on average. Its competing phases and elements may have used one too. Put on one zero, their energies agreed within 0.13 meV per atom in nine of ten, but about one magnetic run in fifty ended in another state."}, "notes": ["The hull is built from a list of measured and predicted phases of these elements, in the same method. Most of those were relaxed by a learned potential and then loosely by DFT, which in a few left the potential's cell as it was.", "The formation energy leaves out zero-point energy, which matters with so much hydrogen, and in our tests those of compounds rich in N–H bonds lay 0.06 to 0.19 eV per atom below their measured enthalpies.", "An organic compound can lie far above the hull and still keep, since its bonds change only over high barriers.", "The groups are judged by their atoms' distances, and leave out bonds to metals.", "A label such as C1 counts that element's sites, in the structure's order.", "The formation energy is relative to graphite, H₂ molecules, black P (measured enthalpies usually start from red P or else from white P, which lies higher), O₂ molecules and N₂ molecules.", "Our list of phases has no other structure of this formula, so none was compared.", "The gap in r²SCAN+rVV10 is typically 20 to 30% too narrow, by our tests."], "caution": "Some of these results are doubtful; see the notes after them.", "values": {"formation_energy_eV_per_atom": -0.494, "energy_above_hull_meV_per_atom": 134, "cohesive_energy_eV_per_atom": 4.75, "band_gap_eV": 4.39, "gap_is_direct": true, "least_direct_gap_eV": 4.39, "density_g_per_cm3": 1.46, "volume_Å3_per_atom": 9.16, "magnetic_order": "none", "covalent_groups_of_non_metals_per_formula_unit": {"C11H16NO5P": 1}, "dimensions_of_bonding": 1, "is_polar": true, "nearest_neighbours_Å": {"H–O": 0.98, "H–N": 1.03, "C–H": 1.08, "C–O": 1.22, "C–C": 1.39, "P–O": 1.51}, "neighbours": {"C1, C2, C3, C8 and C9": "1 H at 1.08 to 1.09 Å and 2 C at 1.39 to 1.40 Å (C–C–C 119 to 121°)", "C4": "3 C (1 at 1.39, 1 at 1.40 and 1 at 1.50 Å)", "C5": "2 O at 1.22 and 1.31 Å (125° apart) and 1 C at 1.52 Å", "C6 and C11": "2 H at 1.09 to 1.10 Å (106 to 107° apart) and 2 C at 1.50 to 1.55 Å (C–C–C 113 to 115°)", "C7": "1 H at 1.10 Å, 2 C at 1.53 and 1.55 Å (C–C–C 110°) and 1 P at 1.82 Å", "C10": "1 H at 1.09 Å, 1 N at 1.48 Å and 2 C at 1.52 and 1.53 Å", "H1, H2, H3, H5, H7, H9, H10, H13, H14, H15 and H16": "1 C at 1.08 to 1.10 Å", "H4": "2 O at 1.10 and 1.32 Å (171° apart)", "H6 and H8": "1 N at 1.03 Å, facing 1 O at 1.90 to 1.94 Å (N–H···O 136 to 152°)", "H11": "1 N at 1.05 Å, facing 1 O at 1.62 Å (N–H···O 163°)", "H12": "1 O at 0.98 Å, facing 1 O at 1.74 Å (O–H···O 177°)", "P": "3 O (1 at 1.51, 1 at 1.52 and 1 at 1.59 Å) and 1 C at 1.82 Å", "O1": "1 C at 1.22 Å", "O2": "1 H at 1.32 Å and 1 P at 1.52 Å", "O3": "1 H at 1.10 Å and 1 C at 1.31 Å", "O4": "1 H at 0.98 Å and 1 P at 1.59 Å", "O5": "1 P at 1.51 Å", "N": "3 H (2 at 1.03 and 1 at 1.05 Å) and 1 C at 1.48 Å"}, "lowest_mixture_of_other_formulas": [{"formula": "NH4H2PO4", "space_group": "Fdd2", "share_of_atoms": 0.353, "formation_energy_eV_per_atom": -1.296, "structure_is_from": "the Materials Project"}, {"formula": "CH4", "space_group": "I-43m", "share_of_atoms": 0.294, "formation_energy_eV_per_atom": -0.258, "structure_is_from": "the Materials Project"}, {"formula": "C", "share_of_atoms": 0.265}, {"formula": "H2O", "space_group": "R-3", "share_of_atoms": 0.088, "formation_energy_eV_per_atom": -1.067, "structure_is_from": "the Materials Project"}], "energy_above_that_mixture_meV_per_atom": 134}, "structure": {"cell": {"a": 6.045, "b": 6.536, "c": 15.873, "beta": 96.89}, "sites": [["C", "2a", -0.0236, 0, 0.1508], ["C", "2a", 0.0605, 0.3145, 0.8911], ["C", "2a", 0.098, 0.7368, 0.0606], ["C", "2a", 0.1711, 0.1118, 0.1456], ["C", "2a", 0.1922, 0.4757, 0.6197], ["C", "2a", 0.2057, 0.3129, 0.1911], ["C", "2a", 0.2941, 0.2889, 0.2861], ["C", "2a", 0.2936, 0.8455, 0.0556], ["C", "2a", 0.3297, 0.0314, 0.0979], ["C", "2a", 0.3715, 0.6376, 0.6161], ["C", "2a", 0.4621, 0.7194, 0.704], ["H", "2a", 0.0478, 0.3963, 0.1856], ["H", "2a", 0.1476, 0.5602, 0.8117], ["H", "2a", 0.2132, 0.2304, 0.8862], ["H", "2a", 0.1399, 0.1959, 0.6653], ["H", "2a", 0.069, 0.5927, 0.0274], ["H", "2a", 0.1465, 0.8715, 0.5804], ["H", "2a", 0.196, 0.1702, 0.3135], ["H", "2a", 0.2366, 0.7395, 0.4987], ["H", "2a", 0.3219, 0.4089, 0.1609], ["H", "2a", 0.352, 0.8405, 0.7224], ["H", "2a", 0.4078, 0.9097, 0.5547], ["H", "2a", 0.4599, 0.7512, 0.3021], ["H", "2a", 0.4526, 0.594, 0.7489], ["H", "2a", 0.419, 0.7862, 0.0186], ["H", "2a", 0.4825, 0.1158, 0.0932], ["H", "2a", 0.5071, 0.5652, 0.5871], ["P", "2a", 0.2342, 0.5222, 0.3412], ["O", "2a", 0.0048, 0.4931, 0.5825], ["O", "2a", 0.0187, 0.0277, 0.6632], ["O", "2a", 0.2641, 0.3188, 0.6667], ["O", "2a", 0.3057, 0.7065, 0.2852], ["O", "2a", 0.3577, 0.5323, 0.4294], ["N", "2a", 0.2802, 0.8014, 0.5578]], "relaxed_in": "r²SCAN+rVV10", "before_relaxation": {"source": "a measured one from the Crystallography Open Database", "space_group": "P2_1", "cell": {"a": 6.034, "b": 6.625, "c": 16.507, "beta": 98.18}, "sites": [["C", "2a", 0.0076, 0, 0.1504], ["C", "2a", 0.0121, 0.3262, 0.8957], ["C", "2a", 0.1448, 0.7774, 0.056], ["C", "2a", 0.186, 0.13, 0.1485], ["C", "2a", 0.1902, 0.4773, 0.6176], ["C", "2a", 0.2061, 0.3233, 0.1965], ["C", "2a", 0.2935, 0.2952, 0.289], ["C", "2a", 0.3258, 0.9004, 0.0544], ["C", "2a", 0.3461, 0.078, 0.0994], ["C", "2a", 0.373, 0.6364, 0.6143], ["C", "2a", 0.4613, 0.7242, 0.699], ["H", "2a", 0.053, 0.388, 0.187], ["H", "2a", 0.106, 0.551, 0.818], ["H", "2a", 0.111, 0.253, 0.9], ["H", "2a", 0.138, 0.212, 0.671], ["H", "2a", 0.16, 0.673, 0.027], ["H", "2a", 0.162, 0.854, 0.576], ["H", "2a", 0.207, 0.2, 0.309], ["H", "2a", 0.248, 0.736, 0.508], ["H", "2a", 0.298, 0.42, 0.172], ["H", "2a", 0.365, 0.835, 0.7119], ["H", "2a", 0.389, 0.89, 0.553], ["H", "2a", 0.4472, 0.726, 0.3049], ["H", "2a", 0.456, 0.601, 0.741], ["H", "2a", 0.457, 0.853, 0.022], ["H", "2a", 0.47, 0.153, 0.096], ["H", "2a", 0.498, 0.573, 0.5922], ["P", "2a", 0.2379, 0.5245, 0.3427], ["O", "2a", 0.0028, 0.4999, 0.5814], ["O", "2a", 0.0163, 0.0341, 0.6638], ["O", "2a", 0.2599, 0.3235, 0.6628], ["O", "2a", 0.3131, 0.705, 0.2914], ["O", "2a", 0.3576, 0.5278, 0.4285], ["N", "2a", 0.2814, 0.7935, 0.5546]]}}, "measured": ["The calculation began from the structure of COD 4021943 (Journal of Organic Chemistry, 2006, doi:10.1021/jo061072x)."], "notes_on_the_results": {"notes": ["DFT reaches this structure both by itself and after a learned potential has taken the relaxation's first steps. No distortion of lower symmetry was looked for, except any that an order of spins or orbitals brings, so the crystal may be unstable against one.", "The crystal's relaxation moved far from the starting structure.", "The strongest bonds, judged by their lengths, form chains, and the shortest contact between those is H–O at 1.74 Å. Between atoms other than H it is O–O at 2.72 Å.", "No moments survive from a start with parallel spins.", "The band gap is direct, at the zone-boundary point k = (0.5, 0, −0.5). The valence bands are as high at Γ, to within 0.01 eV. Here k is in the reciprocal axes of the conventional cell."]}, "run_times": {"relaxation_and_ground_state": ["The learned potential PET-MAD, first guess at the structure, which DFT may not use (68 atoms): 34 s on 4 vCPUs (Intel Xeon).", "r²SCAN+rVV10 single point, 2 runs (68 atoms, 18 k-points, spin-polarised): 22 to 27 s each on 16 vCPUs (AMD EPYC).", "r²SCAN+rVV10 relaxation, 3 runs (68 atoms): from 32 s (12 k-points, 13 steps) to 76 s (18 k-points, 15 steps) on 16 vCPUs (AMD EPYC), summing to 2.5 min.", "r²SCAN+rVV10 single point with band energies, 2 runs (68 atoms, 18 k-points): 24 s (bands at 21 k-points) and 44 s (bands at 57 k-points) on 16 vCPUs (AMD EPYC).", "Together these used 73 vCPU-minutes."]}}